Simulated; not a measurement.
{"formula": "Ca3Au4Sn", "space_group": "R-3m", "property": "Mössbauer parameters", "of": {"nucleus": "197Au"}, "method": {"name": "r²SCAN", "program": "dft", "known_error": "Those of linear gold(I) were 11 to 38% too small, and those of square-planar gold(III) up to 1.9 mm/s off, most of all where the measured one is near zero."}, "notes": ["Spin–orbit coupling is left out, which can move the gradients at and beside Au and Sn. In our tests it moved some heavy elements' by next to nothing, and Bi's in Bi₂Se₃ by over half.", "The line was fitted to shifts from −1.47 to +2.45 mm/s, so one outside that range may be further off."], "structure": {"cell": {"a": 5.027, "c": 24.759}, "sites": [["Ca", "3a", 0, 0, 0], ["Ca", "6c", 0, 0, 0.2446], ["Au", "6c", 0, 0, 0.1214], ["Au", "6c", 0, 0, 0.3736], ["Sn", "3b", 0, 0, 0.5]], "relaxed_in": "r²SCAN", "starting_structure": "a calculated one from the Alexandria database"}, "values": {"sites": {"Au1": {"isomer_shift_mm_per_s": null, "quadrupole_splitting_mm_per_s": 1.4, "Vzz_1e21_V_per_m2": 13.2, "asymmetry": 0, "Vzz_axis": "along c (towards a neighbouring Ca)"}, "Au2": {"isomer_shift_mm_per_s": null, "quadrupole_splitting_mm_per_s": -1.35, "Vzz_1e21_V_per_m2": -12.8, "asymmetry": 0, "Vzz_axis": "along c (along its bonds to Ca and Sn)"}}}, "ground_state": {"method": "r²SCAN", "program": "dft", "energy_above_hull_meV_per_atom": 85, "magnetic_order": "none"}, "notes_on_the_results": {"notes": ["The parameters are for atoms at rest. Velocities are for the γ ray of 77.3 keV. The splitting has the sign of eQVzz, for the ground level's tabulated quadrupole moment Q of +547 mb (Stone, IAEA, INDC(NDS)-0833, 2021). A site's number counts its element's sites in the structure's order.", "At Au1 the isomer shift comes out as +5.79 mm/s.", "At Au2 the isomer shift comes out as +6.36 mm/s.", "By Löwdin's projections in the DFT code, Au1's d orbitals hold 9.69 electrons, and dxy + dx²−y² − (dxz + dyz)/2 − dz² is 0.00, with z along the axis of Vzz; Au2's d orbitals hold 9.72 electrons, and dxy + dx²−y² − (dxz + dyz)/2 − dz² is +0.01, with z along the axis of Vzz. These counts move charge from anions to cations, so they compare only between sites with like neighbours, and to about 0.03 electron. A positive imbalance makes Vzz more positive, but uneven p orbitals, which aren't counted, often outweigh it.", "The isomer shift is against a source in Pt, from the density at the nucleus by a straight line that is fitted to the measured shifts of 12 sites. It misses those by nearly a fifth of their range, so the shift isn't given as a value."]}, "run_times": {"this_property": ["r²SCAN single point with electric field gradients (8 atoms, 2,048 k-points): 68 s on 4 vCPUs (Intel Xeon).", "r²SCAN single point with electric field gradients on a coarser k-mesh as a check (8 atoms, 1,323 k-points): 43 s on 4 vCPUs (Intel Xeon).", "r²SCAN single point (8 atoms, 500 k-points): 18 s on 4 vCPUs (AMD EPYC).", "Together these used 8.6 vCPU-minutes."]}}